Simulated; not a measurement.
{"formula": "MnCO3", "space_group": "P2/c", "property": "band gap", "method": {"name": "HSE06, without phonons or spin–orbit coupling", "program": "dft"}, "notes": ["Whether the gap is direct is judged in the zone of the magnetic cell, which is twice as large as the crystal's primitive cell and folds its bands.", "Excitations within a partly filled d shell can absorb light far below this gap.", "The remaining notes are on the crystal's structure and ground state.", "A real form can lie above another if it is made at high pressure or temperature. DFT can also misrank two forms, as r²SCAN puts rutile above anatase, and hcp Co above bcc.", "r²SCAN+U can choose the wrong magnetic order, or give one to a crystal that really has none."], "values": {"band_gap_eV": 5.27, "gap_type": "indirect", "least_direct_gap_eV": 5.37, "sizes_of_the_largest_moments_within_atomic_spheres_μB": {"Mn": 4.29}}, "measured": ["Measured on MnCO3 (calcite, R-3c): ordered moment 5 μB (for Mn)."], "structure": {"cell": {"a": 3.81, "b": 4.796, "c": 6.105, "beta": 106.09}, "sites": [["Mn", "2e", 0, 0.1864, 0.25], ["C", "2f", 0.5, 0.6858, 0.25], ["O", "2f", 0.5, 0.4174, 0.25], ["O", "4g", 0.2365, 0.1789, 0.6158]], "relaxed_in": "r²SCAN+U (U = 1.7 eV on Mn)", "starting_structure": "a calculated one from the Open Quantum Materials Database"}, "ground_state": {"method": "r²SCAN+U", "program": "dft", "energy_above_hull_meV_per_atom": 35, "band_gap_eV": 4.21, "magnetic_order": "antiferromagnetic"}, "notes_on_the_results": {"notes": ["The remaining notes are on the crystal's structure and ground state.", "The crystal's relaxation began in space group P-1 with 10 atoms in the primitive cell, and ended within 0.03 Å of the higher symmetry of space group P2/c.", "The crystal lies 35 meV per atom above another structure of this formula, a measured one (COD 2101387) in space group R-3c."], "on_the_method": {"known_error": "We have no test on such salts of divalent manganese, and in our tests on ten ionic halides without moments, to which it gave 4 to 6 eV, HSE06 was 1.1 to 2.6 eV narrower than the measured band gap."}}, "run_times": {"this_property": ["HSE06 single point with band energies (20 atoms, 24 k-points, bands at 7 k-points, spin-polarised): 29 s on 16 vCPUs (Intel Xeon)."]}}